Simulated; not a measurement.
{"formula": "TlCuScSe3", "space_group": "P2_1/m", "property": "optical response and colour of a metal", "method": {"name": "r²SCAN+rVV10", "program": "dft", "known_error": "In our tests on 21 metals, its reflectance near 633 nm missed the measured one by 4 percentage points in the median, but by 19 to 28 in copper, TiN and AuAl₂, and in an earlier test by 38 in VN."}, "notes": ["The spectrum is that of independent particles, without local fields or spin–orbit coupling. The free electrons' damping isn't calculated, but taken as 0.1 eV. The transitions between bands are smeared by 0.1 eV, and their lifetimes, which would smooth peaks and dips, are left out.", "A reflectance is a flat surface's at normal incidence, and the colour is that of its mirror reflection in daylight. They and ε are means over polarisations. The film is free-standing and has that mean ε, and the sunlight is AM1.5G. The sphere is far smaller than the wavelength, and a value for a range is a mean over photon energy. The dip is the lowest clear local minimum from 390 to 750 nm, and its place is only rough.", "The lowest plasmon is taken as the first energy at which ε₁ rises through zero with an ε₂ under 2, or under 5 if that zero is sharp. The strongest peak of energy loss can lie far higher. Over 8 eV ε₁ often grazes zero, so the plasmon can be many eV wide, and another zero could have counted. Its energy hasn't been tested against measurement."], "structure": {"cell": {"a": 8.696, "b": 3.844, "c": 9.274, "beta": 110.35}, "sites": [["Tl", "2e", 0.2084, 0.25, 0.2334], ["Cu", "2e", 0.0804, 0.25, 0.593], ["Sc", "2e", 0.6752, 0.25, 0.1486], ["Se", "2e", 0.1134, 0.25, 0.8635], ["Se", "2e", 0.5381, 0.25, 0.8407], ["Se", "2e", 0.7837, 0.25, 0.4652]], "relaxed_in": "r²SCAN+rVV10", "starting_structure": "a calculated one from the Alexandria database"}, "values": {"unscreened_plasma_energy_of_free_electrons_eV": 2.14, "least_unscreened_plasma_energy_over_polarisations_eV": 1.23, "polarisation_of_plasmon_and_onset": "in the direction in which the crystal conducts best", "lowest_plasmon_eV": 17.15, "interband_onset_eV": null, "reflectance_percent": {"450 nm": 30, "550 nm": 25, "633 nm": 22, "650 nm": 21}, "permittivity_at_633_nm": {"ε1": 7.2, "ε2": 1.9}, "dip_in_reflectance": {"wavelength_nm": 420, "reflectance_percent": 29}, "interband_ε2": {"0.5 eV": 26, "0.75 eV": 9.3, "1 eV": 4.9, "1.25 eV": 2.9, "1.5 eV": 1.8, "2 eV": 2.0, "3 eV": 5.6, "5 eV": 9.4}, "colour_CIELAB": {"L*": 58, "a*": -4, "b*": -7, "C*": 8}, "sunlight_absorbed_by_an_opaque_piece_percent": 70, "daylight_through_a_10_nm_film_percent": 66, "width_of_hyperbolic_range_eV": 0.0, "absorption_of_a_small_sphere_in_water_um2_per_um3": {"400 to 700 nm": 6.9, "700 to 1350 nm": 11}, "mean_interband_ε2_from_800_to_2500_nm": 7.2}, "ground_state": {"method": "r²SCAN+rVV10", "program": "dft", "energy_above_hull_meV_per_atom": 33, "magnetic_order": "none"}, "notes_on_the_results": {"notes": ["The free electrons' plasma energy is 2.14 eV (2.9 along b, 2.0 at 46° from c and 1.2 at 26° from a). The plasmon is given for light polarised in the direction in which the crystal conducts best. That polarisation's ε₁ first rises through zero at 1.30 eV, but with an ε₂ of 3.3 that is too damped to count as a plasmon. With such a loss a zero counts only if its width is under a fifth of its energy, and this one's width is 0.63 eV. The lowest zero that is sharp, or has little loss, is the plasmon at 17.15 eV.", "Up to 8 eV, the mean ε₂ of the transitions between bands has a local peak of 9.7 at 4.8 eV. For light polarised in the direction in which the crystal conducts best, the ε₂ of the transitions between bands is already over 1 at 0.3 eV, the lowest energy that is looked at, so no onset is given. A clear window, in which it stays under 1 just above the plasmon, is looked for only where the plasmon lies under 5 eV.", "Between 0.5 and 5 eV, a small sphere of it in water absorbs with its most prominent peak at 1.12 eV, where its cross-section for each volume is 20 μm² per μm³ and ε is −2.2 + 4.0i for the polarisation that absorbs most. By 5 eV that cross-section has risen further, to 43. The sphere's plasmon needs ε₁ near −3.5 and a small ε₂.", "From 5.69 eV to 6.59 eV, ε₁ is negative for one polarisation and positive for another, and that is the widest of several such stretches. But to count as hyperbolic it has to be larger in size than ε₂ in both, and no such range is 0.05 eV wide. Within that stretch it comes nearest at 6.40 eV, where ε is −1.8 + 7.2i at 14° from a and 0.85 + 5.8i at 35° from c."]}, "run_times": {"this_property": ["r²SCAN+rVV10 single point with independent-particle optics (12 atoms, 216 k-points, 108-point k-mesh for the optics, 183 bands, k·p interpolation between the k-points): 38 s on 16 vCPUs (AMD EPYC)."]}}